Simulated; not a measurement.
{"stack_from_the_bottom_up": "Mo(110) | about 7.5 H atoms per nm² | Mo(110)", "subject": "The electrical resistance and the adhesion of a join that holds foreign atoms, such as an etch, a precursor or the air leaves, as at the floor of a via in a chip's wiring.", "series": ["Conductors on both sides of about 7.5 H atoms per nm² (what changes is the conductor)", "H between two crystals of Mo(110) (what changes is its amount)", "About 7.5 foreign atoms per nm² between two crystals of Mo(110) (what changes is their element)"], "method": {"structure": "Plane-wave PAW r²SCAN in our DFT code, at 0 K, with a smooth cutoff centred on 510 eV and no spin–orbit coupling. The slab has 83 atoms and 56 Å², with vacuum beyond it and a dipole correction. Its crystals share one plane lattice, at which each bulk was relaxed along the normal. Each lead's outer planes keep that bulk's spacing, and the upper ones move as one block. The rest was relaxed with 14 k-points in the plane and 0.2 eV of Gaussian smearing, without spin.", "search": "The learned potentials PET-MAD-XS and PET-MAD proposed forms, in 900 relaxations and short anneals. Those varied each crystal's translation and twin, the foreign atoms' places, and the number of each lead's atoms at its face (by whole formula units), which come from or go to its bulk. 4 of 4 independent searches ended within 0.01 J/m² of PET-MAD's lowest. r²SCAN relaxed 12 forms, and a further search followed. It started from the given form of the same residue in W, scaled and with this conductor's atoms. Searches like the first went on from there, for 450 relaxations and anneals. r²SCAN relaxed 9 new forms, and the lowest of all that kept both leads' crystals whole is given. The first searches missed it, so a lower one may well exist. The faces, their orientation and the repeat were chosen, and the foreign atoms were kept at the join and from forming a gas's molecules, so their loss wasn't tried.", "resistance": "Landauer transmission at zero bias between two semi-infinite perfect crystals, from plane-wave PAW DFT in our DFT code, in r²SCAN, PBEsol and LAK (the meta-GGA of Lebeda, Aschebrock and Kümmel), all on one structure. The junction's potential comes from a slab of 163 atoms, with about 15 Å or more of each crystal, k-points that span 38 Å or more, a Gaussian smearing of 0.1 eV and no search for lower electronic states. Each crystal's potential comes from a bulk run of its own. The plane waves fade out smoothly around 510 eV in r²SCAN, 480 eV in PBEsol and 570 eV in LAK. The conductance per area, G, is averaged over the electrons' energies at 300 K, with the atoms at rest, and is summed over 100 inequivalent k-points in r²SCAN, on a fixed mesh of 14×14. With G₁ and G₂ the perfect crystals' ballistic conductances, the specific resistance is 1/G − (1/G₁ + 1/G₂)/2, a formula that takes the arriving electrons' directions to be randomised. 1 fΩ m² is 10⁻¹⁵ Ω m².", "adhesion": "The work of separation is the least that was found for a cut at the join, with the foreign atoms free to take any place on either face, so a fast crack may need more. The leads' atoms only relax after each such move, though that can rebuild a face. None comes from or goes to the bulk on parting, so the faces keep any vacancies of the join. The potentials relaxed 818 partings, and r²SCAN their best 6. Those came from two independent searches, whose works agreed within 0.01 J/m². They tried other places for the foreign atoms only in cuts that ran among them or within about a plane of the nearest, though then from any depth, and only relaxed the other cuts. Each half keeps the stack's plane lattice, and was shaken and relaxed by r²SCAN, with no other search for reconstructions. The energies are single points with 32 k-points and 0.15 eV of smearing, extrapolated to none, each with a search for lower electronic states, which tries other magnetic orders in r²SCAN only. PBEsol and RPBE use r²SCAN's structures, scaled evenly to their own mean volume of the two leads."}, "checks_and_errors": {"resistance": "This method missed its lab check. On sharp joins of 27 pairs of elemental metals, the main method differed from the resistances measured in cold, mostly sputtered multilayers by a factor of 1.8 on average, with 16 too high, and several off by over threefold. A magnet counted by a quarter of the sum of its two spins' resistances. Without the 4 pairs that mix most in those samples the mean factor was 1.6. Where two pairs' measurements differ by over 75%, it ordered them rightly 83% of the time. Through a layer of h-BN it was many orders of magnitude under the one measurement, whose transferred sheet may not have been in clean contact. We found no usable measurement for a conducting liner, a residue or a compound's join. As a second code, SIESTA with TBtrans repeated 88 of our smaller junctions in PBEsol, on the same structures and by the same formula. Of those, 53 had a liner or residue, and 81 were drawn at random. It gave no result on 2 more. It hadn't finished 2 more. Our DFT code's whole resistance differed from SIESTA's by a median 1.9%, and by at most 17%.", "adhesion": "Works of adhesion missed our lab check, on 12 similar pairs, nearly all with Cu. Clean cells at 0 K differed from the measurements, most of which were made hot, by 99% of their size on average (10 too high).", "our_tests_of_these_stacks": "In 12 stacks, longer leads with refined k-points moved the resistance by under 4%, but by 9% through graphene. In eight, denser k-points moved the work by under 1%. The structure is far less sure. Nearly tied forms have differed twofold in resistance. In ten such joins a repeat of 1.6 to 2 times the area, with nearly the same amount, changed the resistance by a median 11% and by up to 33%. It changed the work by a median 11% and by up to 43%, except that the weakest join's doubled. Those changes include any misses of the searches. In 12 drawn at random, a search of twice the effort from another seed ended over 0.01 J/m² lower twice and higher twice, by up to 0.09 J/m² (about 4% of a typical work). ", "limits": "A join with foreign atoms is in the lowest form that was found with the conductors' faces free to rearrange, and not as a process would leave it. Leads of one conductor are aligned or twinned, so their clean join has no ordinary grain boundary and little or no resistance, whereas two conductors' has its own. The repeat is too small for wide islands. Semilocal functionals can make an oxide or a halide conduct too well."}, "layers_in_r²SCAN": {"lower Mo": {"crystal": "bcc", "surface_cells": 8, "principal_strains_in_the_plane_percent": [0.0, 0.0], "strain_along_the_normal_percent": 0.0}, "H": {"atoms": {"H": 4}, "atoms_per_nm2": 7.1, "range_of_their_heights_A": 0.99}, "upper Mo": {"crystal": "bcc", "surface_cells": 8, "principal_strains_in_the_plane_percent": [0.0, 0.0], "strain_along_the_normal_percent": 0.0, "least_angle_between_its_closest_rows_and_those_of_the_crystal_below_deg": 0}, "the_conductor's_atoms_at_the_join_beyond_two_perfect_faces": -1}, "resistance": {"by_method": {"r²SCAN": {"specific_resistance_fOhm_m2": 0.305, "conductance_per_fOhm_m2": 0.8553, "perfect_crystal's_ballistic_conductance_per_fOhm_m2": 1.16, "percent_of_channels_reflected": 26.1, "change_in_the_resistance_on_every_other_k_point_percent": 4.5}, "PBEsol": {"specific_resistance_fOhm_m2": 0.279, "conductance_per_fOhm_m2": 0.8952, "perfect_crystal's_ballistic_conductance_per_fOhm_m2": 1.19, "percent_of_channels_reflected": 25.0, "change_in_the_resistance_on_every_other_k_point_percent": 4.4}, "LAK": {"specific_resistance_fOhm_m2": 0.335, "conductance_per_fOhm_m2": 0.8126, "perfect_crystal's_ballistic_conductance_per_fOhm_m2": 1.12, "percent_of_channels_reflected": 27.2, "change_in_the_resistance_on_every_other_k_point_percent": -0.8}}, "range_across_methods_as_percent_of_their_mean": 18.2, "what_it_adds_to_a_via_of_10_by_10_nm_in_r²SCAN_ohm": 3.05}, "adhesion": {"the weakest cut": {"work_of_separation_J_m2": {"r²SCAN": 5.04, "PBEsol": 5.33, "RPBE": 4.33}, "H_atoms_on_each_half": {"lower": 3, "upper": 1}, "outer_layers_of_each_relaxed_half_ending_at_its_face": {"lower": "8 Mo / 7 Mo / 3 H", "upper": "8 Mo / 8 Mo / 1 H"}, "work_functions_of_the_parted_faces_in_r²SCAN_eV": {"lower half": 4.54, "upper half": 4.64}}}, "other_low_forms": [{"r²SCAN_energy_over_the_given_form_J_m2": 0.137, "the_conductor's_atoms_at_the_join_beyond_two_perfect_faces": 0, "r²SCAN_specific_resistance_fOhm_m2": 0.225}, {"r²SCAN_energy_over_the_given_form_J_m2": 0.138, "the_conductor's_atoms_at_the_join_beyond_two_perfect_faces": 0, "r²SCAN_specific_resistance_fOhm_m2": 0.236}], "with_copper_for_comparison": {"Cu(111) | about 7.5 H atoms per nm² | Cu(111)": {"specific_resistance_fOhm_m2": {"r²SCAN": 0.146, "PBEsol": 0.135, "LAK": 0.157}, "work_of_separation_J_m2": {"r²SCAN": 2.2, "PBEsol": 2.46, "RPBE": 1.49}}}, "bonds_and_charges_in_r²SCAN": {"H": {"its_atoms": {"H": {"atoms": 4, "mean_bader_charge_e": -0.43}}, "their_neighbours": {"H-H": {"shortest_A": 1.96}, "H-Mo": {"shortest_A": 1.88, "within_2.11_A": {"for_each_atom": 3.0, "mean_A": 1.96}}}, "the_leads'_atoms_within_its_range_of_heights": {"Mo": {"atoms": 7, "mean_bader_charge_e": 0.12}}, "the_leads'_atoms_that_it_touches_beyond_that_range": {"Mo": {"atoms": 4, "mean_bader_charge_e": 0.1}}}, "the leads' deeper relaxed planes": {"lower Mo": {"Mo": {"atoms": 16, "mean_bader_charge_e": 0.01}}, "upper Mo": {"Mo": {"atoms": 14, "mean_bader_charge_e": 0.04}}}, "net_bader_charge_e_per_nm2": {"H": -3.0}}, "notes": ["The given form has 1 fewer of the conductor's atoms than two perfect faces. That takes diffusion, so a real interface needn't reach it. ", "From the bottom up, the repeat's layers of atoms around the H are 8 Mo / 8 Mo / 7 Mo + 2 H / 2 H / 8 Mo / 8 Mo, with 2.2, 2.2, 0.7, 1.6 and 2.2 Å between their mean heights. The plane there that the fewest bonds between the leads' atoms cross has 88% as many as in the lower crystal, counting a bond as fading from 2.81 to 3.14 Å."], "structure": {"about": "The relaxed slab. Its first 16 atoms and its next 16 are perfect crystal, which the lower and the upper lead continue.", "cell_A": [[7.7178, 0.0, 0.0], [2.5726, 7.2764, 0.0], [0.0, 0.0, 34.0]], "atoms_A": [["Mo", 5.145, 3.638, 8.728], ["Mo", 5.145, 6.367, 8.728], ["Mo", 2.573, 1.819, 8.728], ["Mo", 2.573, 4.548, 8.728], ["Mo", 0.0, 0.0, 8.728], ["Mo", 7.718, 2.729, 8.728], ["Mo", 7.718, 5.457, 8.728], ["Mo", 5.145, 0.91, 8.728], ["Mo", 6.432, 4.548, 6.5], ["Mo", 3.859, 0.0, 6.5], ["Mo", 3.859, 2.729, 6.5], ["Mo", 3.859, 5.457, 6.5], ["Mo", 1.286, 0.91, 6.5], ["Mo", 1.286, 3.638, 6.5], ["Mo", 9.004, 6.367, 6.5], ["Mo", 6.432, 1.819, 6.5], ["Mo", 1.287, 0.909, 24.327], ["Mo", 3.859, 5.457, 24.327], ["Mo", 3.859, 2.728, 24.327], ["Mo", 3.859, 0.0, 24.327], ["Mo", 6.432, 4.547, 24.327], ["Mo", 6.432, 1.819, 24.327], ["Mo", 9.004, 6.367, 24.327], ["Mo", 1.287, 3.638, 24.327], ["Mo", 2.573, 1.819, 26.555], ["Mo", 5.145, 6.367, 26.555], ["Mo", 5.145, 3.638, 26.555], ["Mo", 5.145, 0.909, 26.555], ["Mo", 7.718, 5.457, 26.555], ["Mo", 7.718, 2.728, 26.555], ["Mo", 0.0, 0.0, 26.555], ["Mo", 2.573, 4.547, 26.555], ["Mo", 1.281, 0.909, 15.391], ["Mo", 1.288, 3.63, 15.411], ["Mo", 9.0, 6.362, 15.403], ["Mo", 6.431, 1.819, 15.41], ["Mo", 6.435, 4.553, 15.403], ["Mo", 3.857, 0.009, 15.411], ["Mo", 3.864, 2.729, 15.391], ["Mo", 3.859, 5.457, 15.406], ["Mo", 2.572, 1.819, 13.184], ["Mo", 2.571, 4.552, 13.181], ["Mo", 0.004, 0.002, 13.192], ["Mo", 7.713, 2.73, 13.182], ["Mo", 7.718, 5.457, 13.197], ["Mo", 5.15, 0.909, 13.182], ["Mo", 5.141, 3.636, 13.192], ["Mo", 5.146, 6.363, 13.181], ["Mo", 3.858, 2.728, 10.956], ["Mo", 3.859, 5.457, 10.963], ["Mo", 1.287, 0.911, 10.956], ["Mo", 1.285, 3.639, 10.955], ["Mo", 9.004, 6.366, 10.95], ["Mo", 6.431, 1.819, 10.963], ["Mo", 6.432, 4.548, 10.95], ["Mo", 3.86, -0.001, 10.955], ["Mo", 7.718, 5.458, 17.635], ["Mo", 7.711, 2.731, 17.633], ["Mo", 10.262, 7.258, 17.63], ["Mo", 2.571, 4.537, 17.633], ["Mo", 5.152, 0.907, 17.633], ["Mo", 5.147, 6.378, 17.633], ["Mo", 5.173, 3.657, 17.63], ["Mo", 8.996, 6.359, 19.873], ["Mo", 1.284, 3.637, 19.881], ["Mo", 1.261, 0.892, 19.902], ["Mo", 3.859, 5.458, 19.863], ["Mo", 3.884, 2.747, 19.902], ["Mo", 3.861, 0.001, 19.881], ["Mo", 6.439, 4.556, 19.873], ["Mo", 6.431, 1.819, 19.86], ["Mo", 0.008, 0.005, 22.078], ["Mo", 2.57, 4.553, 22.106], ["Mo", 2.573, 1.819, 22.104], ["Mo", 5.148, 6.362, 22.106], ["Mo", 5.138, 3.633, 22.078], ["Mo", 5.15, 0.905, 22.106], ["Mo", 7.718, 5.457, 22.101], ["Mo", 7.713, 2.734, 22.106], ["H", 1.595, 0.899, 17.323], ["H", 1.851, 2.785, 18.309], ["H", 3.551, 2.739, 17.323], ["H", 3.294, 0.852, 18.309]]}, "run_times": ["r²SCAN relaxation of a bulk crystal, in our DFT code (1 atoms): 5 s on 8 vCPUs (AMD EPYC).", "r²SCAN relaxation of the bulk crystals on their common plane lattice, in our DFT code (1 atoms): 7 s on 8 vCPUs (AMD EPYC).", "search for the stack's forms with the learned potentials PET-MAD-XS and PET-MAD, 6 runs (84 atoms): 706 to 2,454 s each on 16 vCPUs (AMD EPYC, Intel Xeon).", "r²SCAN relaxation of the stack, in our DFT code, 12 runs (84 atoms): 16 to 24 s each on one H200.", "r²SCAN relaxation of the stack, in our DFT code, 9 runs (83 to 84 atoms): 17 to 25 s each on one H100.", "r²SCAN single point of a strained bulk crystal, in our DFT code (1 atoms): 11 s on 16 vCPUs (AMD EPYC).", "r²SCAN single point, in our DFT code, 5 runs (33 to 84 atoms): 358 to 2,728 s each on 16 vCPUs (AMD EPYC, AMD EPYC 9755, Intel Xeon).", "search for the weakest cut with the learned potentials PET-MAD-XS and PET-MAD, 2 runs (83 atoms): 122 to 152 s each on 16 vCPUs (Intel Xeon).", "r²SCAN relaxation of one of the parted halves, in our DFT code, 6 runs (48 to 50 atoms): 9 to 11 s each on one H100.", "r²SCAN relaxation of one of the parted halves, in our DFT code, 6 runs (33 to 35 atoms): 36 to 93 s each on 16 vCPUs (AMD EPYC, AMD EPYC 9755, Intel Xeon).", "PBEsol relaxation of a bulk crystal, in our DFT code (1 atoms): 5 s on 8 vCPUs (AMD EPYC).", "PBEsol single point, in our DFT code, 3 runs (33 to 83 atoms): 107 to 397 s each on 16 vCPUs (AMD EPYC).", "RPBE relaxation of a bulk crystal, in our DFT code (1 atoms): 5 s on 8 vCPUs (AMD EPYC).", "RPBE single point, in our DFT code, 3 runs (33 to 83 atoms): 185 to 1,100 s each on 16 vCPUs (AMD EPYC, AMD EPYC 9755, Intel Xeon).", "r²SCAN transmission in our DFT code, 3 runs (163 to 164 atoms): 80 to 84 s each on one H100.", "PBEsol transmission in our DFT code (163 atoms): 71 s on one H100.", "LAK transmission in our DFT code (163 atoms): 95 s on one H100.", "r²SCAN single point, in our DFT code, 3 runs (84 atoms): 37 to 45 s each on one H200.", "PBEsol single point, in our DFT code (84 atoms): 22 s on one H200.", "RPBE single point, in our DFT code (84 atoms): 22 s on one H200.", "PBEsol single point of a strained bulk crystal, in our DFT code (1 atoms): 13 s on 16 vCPUs (AMD EPYC 9755).", "RPBE single point of a strained bulk crystal, in our DFT code (1 atoms): 6 s on 16 vCPUs (AMD EPYC).", "r²SCAN transmission in our DFT code (164 atoms): 77 s on one H200.", "PBEsol transmission in our DFT code (164 atoms): 65 s on one H200.", "LAK transmission in our DFT code (164 atoms): 89 s on one H200."]}